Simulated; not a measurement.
{"material": "amorphous SiO₂/largely crystalline HfO₂ with an oxide layer of 50% Bi and 50% La", "family": "dipole layers between amorphous silica and largely crystalline hafnia", "design": {"dopant": "La", "codopant": "Bi", "share": 50}, "added_cations_1e14_per_cm2": {"Bi": 3.63, "La": 3.63}, "method": "Learned potentials made this structure. NEP89 quenched the two films, and PET-MAD relaxed them, and then, with every mass set to 25 u, melted the middle of the stack at 5000 K, held it at 3200 K for 4.5 ps, cooled it to 1400 K in 9 ps and then to 100 K, and relaxed it. r²SCAN at 500 eV (PAW, Γ point, dipole correction) then relaxed it for up to 12 steps, towards 0.12 eV/Å. Atoms tagged 0 stayed where the potentials put them, and those tagged 2 moved as one body. The undoped stacks' and crystalline oxides' values were calculated beforehand in the DFT code, with the same PAW files. A threshold shift is the vacuum step of a blank, which is the same stack with a layer of HfO₂, less this stack's.", "check_against_measurements": "This method missed its check: for six elements, differences between mean shifts were 0.32 V off, where 0.25 was allowed and predicting no change gives 0.44. That supports a large change's direction, and not its size. The other quantities are unchecked. No measured shift was compared for Bi.", "limits": "There is no silicon channel, gate metal or fixed charge, and the layer was put at the interface by hand. The potentials have no explicit long-range electrostatics. PET-MAD's energies favour large dipoles more than r²SCAN's do, so it probably exaggerates differences between layers. The slab's free faces can set its gap. The melt's height is fixed by an assumed volume for each oxide, which the added thickness mostly repeats.", "note": "This is one small glass. Its step scatters from glass to glass by 0.6 to 1.2 V, depending on the layer, so only the mean of many is a prediction. A state's shares are as the DFT code divides it among the atoms, and another division would give other shares.", "zero_of_the_shifts": "The blank only adds HfO₂ to HfO₂, which should shift nothing, yet its vacuum step lies 0.26 ± 0.05 V from that of the stack with no layer, for an unknown cause. So the zero of these shifts is unsure by about that much, and those from the blank were mostly more negative than the measured ones.", "threshold_shift_of_all_cells_V": {"mean": -0.727, "standard_error": 0.077, "cells": 128, "mean_from_the_stack_with_no_layer": -0.463}, "r2SCAN": {"vacuum_step_hafnia_less_silica_eV": -1.043, "slab_gap_eV": 3.436, "highest_filled_state_shares": {"O": 0.82, "Si": 0.01, "Hf": 0.01, "Bi": 0.15, "La": 0.01}, "lowest_empty_state_shares": {"O": 0.47, "Si": 0.01, "Hf": 0.04, "Bi": 0.44, "La": 0.04}, "threshold_shift_V": -0.798, "largest_force_left_eV_per_angstrom": 1.367, "dopants": {"Bi": {"effective_coordination_number": 3.8, "oxygen_bond_angstrom": 2.206, "share_of_its_oxygens_on_Si": 0.33, "share_of_its_oxygens_on_Hf": 0.42}, "La": {"effective_coordination_number": 5.51, "oxygen_bond_angstrom": 2.43, "share_of_its_oxygens_on_Si": 0.41, "share_of_its_oxygens_on_Hf": 0.55}}, "Si_O_Si_bridges": 43, "oxygens_on_one_Si": 10, "O_O_bonds": 0}, "structure_from_the_learned_potentials": {"cell_angstrom": [10.5, 10.5, 30.0], "elements": "O Si O Si O O Si Si O Si O Si O O O O Si O O O O Si Si O O O Si O O O O O Si O O O O Si O O O O Si O O Si Si Si O O O Si O O Si O O O O O O Si Si O O O O O Si Si Si Si O Hf O O Hf O O O Hf Hf O O O Hf O Hf O Hf O O Hf O O O O Hf O O O O O Hf Hf O O Hf Hf O O Hf Hf O Hf O O Hf O O O O O O O O Hf O Hf O Hf O O O O O O Hf O O O Hf Hf Hf O O Bi La La Bi O O O O Bi La O Bi O La O O O O", "tags": "00111000011111000101011110011001010101110110101111110011011000000000001111222222211212111121222212111111212122222222212111122221112212121111211111111111111111111111", "positions_angstrom": [[10.264, 2.8, 5.578], [2.263, 7.018, 7.123], [3.975, 3.628, 10.886], [6.499, 0.796, 12.664], [5.726, 7.483, 13.058], [3.798, 2.827, 8.368], [10.419, 5.594, 7.618], [8.931, 3.667, 6.087], [3.517, 6.931, 6.12], [6.264, 7.32, 14.589], [6.002, 2.138, 9.718], [4.378, 2.486, 9.821], [8.705, 4.184, 11.241], [7.128, 10.486, 13.99], [2.628, 7.058, 8.703], [5.298, 7.05, 7.943], [6.586, 6.3, 8.536], [10.058, 10.219, 13.637], [7.691, 7.498, 8.601], [8.755, 6.673, 10.845], [1.378, 5.684, 6.939], [0.353, 0.72, 12.688], [4.216, 7.213, 12.535], [9.13, 2.149, 9.926], [0.664, 0.173, 11.186], [4.754, 1.205, 6.426], [3.985, 2.627, 6.763], [6.339, 10.434, 11.241], [1.746, 1.142, 13.444], [5.816, 10.239, 8.397], [1.142, 0.468, 6.208], [7.863, 7.185, 14.703], [9.658, 3.0, 8.648], [4.012, 7.506, 10.934], [2.437, 2.69, 6.215], [3.994, 5.534, 12.664], [10.167, 6.987, 8.395], [7.69, 5.466, 11.189], [1.965, 3.812, 12.596], [5.149, 1.501, 13.172], [7.506, 3.908, 5.301], [1.443, 8.261, 10.663], [5.642, 0.509, 9.86], [3.308, 9.922, 7.518], [10.028, 2.136, 12.436], [5.055, 7.336, 6.356], [0.568, 9.507, 10.091], [9.052, 7.53, 9.477], [6.556, 5.589, 10.011], [7.505, 2.05, 12.264], [9.523, 8.994, 9.944], [2.959, 4.639, 11.705], [1.452, 8.335, 6.615], [1.031, 9.946, 8.615], [2.558, 7.174, 10.275], [4.047, 0.893, 10.168], [5.306, 8.948, 6.133], [2.155, 5.684, 10.783], [6.984, 5.29, 12.614], [5.923, 6.235, 5.491], [10.247, 4.506, 8.8], [1.723, 9.815, 7.193], [6.281, 4.722, 6.062], [6.855, 5.044, 7.551], [4.933, 3.802, 6.134], [8.547, 2.899, 7.47], [9.44, 5.187, 6.397], [0.447, 2.175, 8.063], [0.943, 2.064, 6.494], [4.836, 10.209, 7.091], [6.581, 10.103, 15.545], [8.832, 2.596, 11.456], [2.13, 9.444, 18.955], [9.477, 6.44, 20.54], [0.602, 6.444, 24.636], [0.597, 8.885, 24.697], [9.351, 2.497, 24.275], [2.347, 6.493, 22.677], [4.097, 6.442, 24.634], [2.348, 1.245, 22.693], [2.348, 7.739, 24.266], [2.248, 8.244, 17.193], [10.346, 3.445, 15.193], [9.348, 9.218, 22.884], [1.753, 8.988, 15.487], [5.85, 2.497, 24.275], [4.245, 0.089, 21.036], [5.856, 1.473, 20.663], [0.542, 5.206, 21.147], [2.347, 6.095, 20.569], [5.845, 6.497, 22.676], [4.468, 2.831, 20.85], [0.601, 5.08, 23.159], [2.348, 3.963, 22.878], [7.599, 8.885, 24.699], [0.599, 3.642, 24.694], [5.304, 3.474, 17.91], [9.348, 7.741, 24.268], [7.61, 3.906, 15.212], [9.0, 2.846, 17.664], [3.701, 7.606, 20.011], [8.799, 8.185, 19.662], [0.222, 8.443, 17.568], [0.221, 9.217, 19.441], [4.099, 10.332, 23.175], [9.291, 0.224, 18.933], [9.351, 6.493, 22.68], [2.631, 2.415, 20.415], [7.6, 10.333, 23.178], [5.85, 3.968, 22.88], [7.6, 1.2, 24.652], [2.349, 2.495, 24.275], [0.599, 10.332, 23.176], [9.352, 3.963, 22.876], [7.602, 5.079, 23.157], [0.602, 1.198, 24.652], [4.097, 8.884, 24.696], [9.356, 1.398, 20.586], [4.1, 1.198, 24.651], [7.622, 2.569, 20.424], [4.18, 5.404, 21.119], [5.733, 5.941, 18.584], [0.361, 0.007, 21.052], [5.85, 9.222, 22.888], [7.602, 3.642, 24.69], [5.849, 1.249, 22.693], [5.848, 7.74, 24.266], [4.158, 3.677, 15.753], [7.518, 9.682, 18.953], [7.58, 0.042, 20.94], [4.098, 5.079, 23.158], [2.348, 9.218, 22.884], [7.51, 5.685, 20.835], [9.35, 1.244, 22.694], [4.001, 9.259, 17.297], [7.597, 6.445, 24.63], [2.812, 1.392, 15.956], [4.146, 9.52, 19.297], [0.404, 2.545, 19.932], [6.025, 8.521, 19.671], [4.098, 3.64, 24.691], [4.326, 1.874, 17.116], [4.574, 5.281, 17.004], [5.606, 6.686, 20.453], [7.68, 9.805, 16.72], [5.613, 0.83, 15.947], [1.944, 2.998, 14.605], [5.665, 3.841, 13.795], [9.858, 8.674, 15.378], [0.448, 3.855, 18.21], [0.786, 7.481, 20.282], [9.553, 5.25, 18.924], [10.43, 6.473, 15.348], [5.836, 0.511, 18.831], [9.213, 5.341, 14.212], [3.409, 10.109, 14.434], [5.742, 8.732, 15.275], [8.757, 2.211, 15.695], [3.216, 8.101, 13.366], [7.369, 4.17, 18.781], [2.923, 6.312, 17.292], [3.191, 1.513, 18.787], [2.384, 4.268, 19.563], [5.521, 6.079, 15.382]]}, "structure_after_r2SCAN": {"cell_angstrom": [10.5, 10.5, 30.0], "elements": "O Si O Si O O Si Si O Si O Si O O O O Si O O O O Si Si O O O Si O O O O O Si O O O O Si O O O O Si O O Si Si Si O O O Si O O Si O O O O O O Si Si O O O O O Si Si Si Si O Hf O O Hf O O O Hf Hf O O O Hf O Hf O Hf O O Hf O O O O Hf O O O O O Hf Hf O O Hf Hf O O Hf Hf O Hf O O Hf O O O O O O O O Hf O Hf O Hf O O O O O O Hf O O O Hf Hf Hf O O Bi La La Bi O O O O Bi La O Bi O La O O O O", "tags": "00111000011111000101011110011001010101110110101111110011011000000000001111222222211212111121222212111111212122222222212111122221112212121111211111111111111111111111", "positions_angstrom": [[10.264, 2.8, 5.578], [2.263, 7.018, 7.123], [4.283, 3.892, 10.673], [6.537, 0.94, 12.512], [5.799, 7.634, 13.049], [3.798, 2.827, 8.368], [10.419, 5.594, 7.618], [8.931, 3.667, 6.087], [3.517, 6.931, 6.12], [6.132, 7.594, 14.663], [6.107, 2.175, 9.561], [4.515, 2.574, 9.766], [8.758, 4.298, 11.195], [7.186, 10.639, 13.791], [2.628, 7.058, 8.703], [5.298, 7.05, 7.943], [6.586, 6.3, 8.536], [9.842, 10.271, 13.431], [7.691, 7.498, 8.601], [8.728, 6.757, 10.872], [1.378, 5.684, 6.939], [0.254, 0.797, 12.618], [4.316, 7.313, 12.484], [9.104, 2.188, 9.918], [0.66, 0.243, 11.14], [4.754, 1.205, 6.426], [3.985, 2.627, 6.763], [6.462, 10.516, 11.138], [1.578, 1.194, 13.461], [5.816, 10.239, 8.397], [1.142, 0.468, 6.208], [7.716, 7.356, 14.891], [9.658, 3.0, 8.648], [4.069, 7.566, 10.876], [2.437, 2.69, 6.215], [4.139, 5.64, 12.613], [10.167, 6.987, 8.395], [7.689, 5.528, 11.194], [2.583, 3.522, 12.508], [5.144, 1.601, 12.954], [7.506, 3.908, 5.301], [1.488, 8.319, 10.676], [5.709, 0.572, 9.803], [3.308, 9.922, 7.518], [10.042, 2.265, 12.359], [5.055, 7.336, 6.356], [0.577, 9.534, 10.092], [9.052, 7.551, 9.473], [6.563, 5.615, 10.014], [7.484, 2.24, 12.185], [9.544, 9.005, 9.942], [3.201, 4.716, 11.613], [1.452, 8.335, 6.615], [1.031, 9.946, 8.615], [2.59, 7.218, 10.278], [4.147, 1.012, 10.204], [5.306, 8.948, 6.133], [2.176, 5.753, 10.895], [6.975, 5.308, 12.613], [5.923, 6.235, 5.491], [10.247, 4.506, 8.8], [1.723, 9.815, 7.193], [6.281, 4.722, 6.062], [6.855, 5.044, 7.551], [4.933, 3.802, 6.134], [8.547, 2.899, 7.47], [9.44, 5.187, 6.397], [0.447, 2.175, 8.063], [0.943, 2.064, 6.494], [4.836, 10.209, 7.091], [6.6, 10.472, 15.334], [8.835, 2.717, 11.414], [2.096, 10.411, 18.613], [9.497, 7.393, 20.043], [0.578, 7.524, 24.099], [0.573, 9.965, 24.16], [9.327, 3.577, 23.737], [2.324, 7.573, 22.14], [4.073, 7.522, 24.097], [2.325, 2.325, 22.156], [2.324, 8.819, 23.729], [2.24, 9.044, 17.023], [10.069, 3.521, 15.028], [9.324, 10.298, 22.347], [1.768, 9.222, 15.168], [5.827, 3.577, 23.738], [4.149, 1.19, 20.552], [5.799, 2.654, 20.083], [0.588, 6.164, 20.576], [2.352, 7.011, 19.895], [5.821, 7.577, 22.139], [4.311, 3.824, 20.479], [0.577, 6.16, 22.622], [2.325, 5.043, 22.34], [7.576, 9.965, 24.162], [0.575, 4.722, 24.156], [5.402, 4.018, 17.821], [9.324, 8.821, 23.73], [7.438, 4.22, 15.403], [9.087, 3.602, 17.718], [3.681, 8.6, 19.631], [8.802, 9.168, 19.337], [0.209, 9.359, 17.23], [0.2, 10.218, 19.083], [4.075, 11.412, 22.638], [9.261, 1.16, 18.426], [9.328, 7.573, 22.143], [2.563, 3.173, 20.008], [7.576, 11.413, 22.64], [5.826, 5.048, 22.343], [7.576, 2.28, 24.115], [2.325, 3.575, 23.738], [0.575, 11.412, 22.639], [9.329, 5.043, 22.338], [7.578, 6.159, 22.619], [0.578, 2.278, 24.115], [4.073, 9.964, 24.158], [9.336, 2.552, 19.946], [4.076, 2.278, 24.114], [7.568, 3.685, 19.922], [4.116, 6.362, 20.588], [5.56, 6.699, 18.218], [0.367, 1.128, 20.53], [5.826, 10.302, 22.35], [7.578, 4.722, 24.153], [5.826, 2.329, 22.156], [5.824, 8.82, 23.729], [3.972, 4.133, 15.752], [7.503, 10.562, 18.652], [7.547, 1.14, 20.437], [4.075, 6.159, 22.621], [2.324, 10.298, 22.347], [7.504, 6.686, 20.31], [9.326, 2.324, 22.157], [3.962, 10.128, 16.943], [7.573, 7.525, 24.093], [3.097, 1.7, 15.496], [4.108, 10.471, 18.948], [0.522, 3.587, 19.549], [5.987, 9.43, 19.286], [4.074, 4.72, 24.154], [4.457, 2.371, 16.836], [4.218, 5.692, 17.106], [5.584, 7.614, 20.017], [7.692, 10.195, 16.505], [5.863, 1.399, 15.623], [1.808, 3.115, 14.507], [5.555, 3.936, 13.808], [9.843, 8.821, 15.206], [0.469, 4.883, 17.639], [0.773, 8.45, 19.807], [9.568, 6.271, 18.387], [10.252, 6.408, 15.637], [5.792, 1.383, 18.383], [9.022, 5.458, 14.305], [3.52, 10.312, 14.104], [5.687, 9.12, 15.165], [8.6, 2.482, 16.02], [3.271, 8.138, 13.306], [7.406, 5.244, 18.152], [2.694, 7.1, 17.499], [3.171, 2.259, 18.363], [2.55, 5.092, 18.865], [5.227, 6.49, 15.448]]}, "run_times": ["melt and quench of 2 cells with the learned potential PET-MAD, 64 runs (164 atoms): 2,328 to 7,603 s each on 4 vCPUs (AMD EPYC, Intel Xeon).", "r²SCAN relaxation, 128 runs (164 atoms): 131 to 1,027 s each on 16 vCPUs (AMD EPYC, Intel Xeon).", "HSE06 single point, 4 runs (164 atoms): 417 to 1,067 s each on 16 vCPUs (AMD EPYC, Intel Xeon)."]}